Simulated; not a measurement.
{"formula": "C14H13N3O", "space_group": "P2_1", "property": "effective masses", "method": {"name": "r²SCAN+rVV10 without spin–orbit coupling or phonons, as the bare bands' conductivity masses, averaged over each edge's carriers at 300 K", "program": "The DFT code and BoltzTraP2 26.3.1"}, "notes": ["A carrier's mass is the harmonic mean over directions.", "The distance to the next band is the least at one k-point, among the states within 0.1 eV of the edge.", "A density-of-states mass gives the effective density of states at 300 K, and can lie under the conductivity mass where a band isn't parabolic.", "Coordinates of k are in the reciprocal axes of the conventional cell.", "The remaining notes are on the crystal's structure and ground state.", "In a crystal of molecules, the gap in r²SCAN+rVV10 was typically 35 to 45% narrower than by G₀W₀ in our tests."], "caution": "The crystal's structure or ground state is in some doubt; see the notes after the results.", "values": {"electron_mass_mₑ": 7.9, "electron_masses_by_direction_mₑ": {"along a": 5.2, "along b": 7.4, "normal to the ab plane": 18}, "electron_density_of_states_mass_mₑ": 5.5, "effective_density_of_conduction_states_at_300_K_per_cm3": 3.2e+20, "conduction_bottom_at": "zone-boundary point k = (0.5, 0, 0)", "distance_to_the_next_conduction_band_eV": 0.0, "hole_mass_mₑ": 4.9, "hole_masses_by_direction_mₑ": {"along b": 2.8, "at 7° from a": 4.5, "at 7° from the normal to the ab plane": 26}, "hole_density_of_states_mass_mₑ": 4.5, "effective_density_of_valence_states_at_300_K_per_cm3": 2.4e+20, "valence_top_at": "zone-boundary point k = (0.5, 0, 0)", "distance_to_the_next_valence_band_eV": 0.13}, "structure": {"cell": {"a": 6.194, "b": 9.009, "c": 10.614, "beta": 103.32}, "sites": [["C", "2a", 0.082, 0, 0.1608], ["C", "2a", -0.0429, 0.5381, 0.9698], ["C", "2a", -0.0062, 0.6181, 0.4655], ["C", "2a", 0.0749, 0.4109, 0.8005], ["C", "2a", 0.0951, 0.5921, 0.3621], ["C", "2a", 0.1465, 0.4907, 0.0569], ["C", "2a", 0.2838, 0.0575, 0.2542], ["C", "2a", 0.1044, 0.7103, 0.5624], ["C", "2a", 0.2642, 0.36, 0.8876], ["C", "2a", 0.3037, 0.4006, 0.018], ["C", "2a", 0.3031, 0.6568, 0.3587], ["C", "2a", 0.368, 0.7595, 0.9286], ["C", "2a", 0.3129, 0.7743, 0.56], ["C", "2a", 0.4157, 0.7486, 0.46], ["H", "2a", 0.1663, 0.0703, 0.534], ["H", "2a", 0.1579, 0.1079, 0.9942], ["H", "2a", 0.0502, 0.3807, 0.6992], ["H", "2a", 0.2847, 0.0252, 0.3532], ["H", "2a", 0.0299, 0.7376, 0.6424], ["H", "2a", 0.2406, 0.7359, 0.8421], ["H", "2a", 0.4367, 1.0152, 0.2322], ["H", "2a", 0.2927, 0.1785, 0.25], ["H", "2a", 0.2927, 0.8099, 1.0018], ["H", "2a", 0.4527, 0.6573, 0.9672], ["H", "2a", 0.3793, 0.2883, 0.8535], ["H", "2a", 0.4264, 0.2993, 0.5423], ["H", "2a", 0.3912, 0.846, 0.6397], ["O", "2a", 0.4811, 0.3592, 0.1103], ["N", "2a", 0.0199, 0.5163, 0.2512], ["N", "2a", 0.1789, 0.538, 0.1878], ["N", "2a", 0.3522, 0.6205, 0.245]], "relaxed_in": "r²SCAN+rVV10", "starting_structure": "a measured one from the Crystallography Open Database"}, "ground_state": {"method": "r²SCAN+rVV10", "program": "dft", "energy_above_hull_meV_per_atom": 246, "magnetic_order": "none"}, "notes_on_the_results": {"notes": ["The remaining notes are on the crystal's structure and ground state.", "The crystal's relaxation moved far from the starting structure.", "Its volume ends 9% smaller and its cell's a ends 13% shorter than in the measured structure from which it began. The calculation leaves out thermal and zero-point expansion."], "on_the_method": {"known_error": "We have no test on crystals of molecules or on bands as narrow as its electrons' and holes', whose masses depend strongly on the functional, and whose real carriers often hop as small polarons."}}, "run_times": {"this_property": ["r²SCAN+rVV10 single point with band energies, 5 runs (62 atoms, 20 k-points): from 14 s (bands at 32 k-points) to 2.1 min (bands at 320 k-points) on 16 vCPUs, summing to 5.4 min.", "BoltzTraP2, band interpolation and Boltzmann transport (62 atoms, 4 bands, 315 irreducible k-points): 3 s on 4 vCPUs (AMD EPYC).", "Together these used 87 vCPU-minutes."]}}